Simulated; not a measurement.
{"formula": "CuRh3O6", "space_group": "Cmmm", "property": "Bader charges", "method": {"name": "r²SCAN+U (U = 3 eV on Cu), with Bader's analysis of the density", "program": "our DFT code", "known_error": "In our tests on over 100 crystals, our DFT code's and VASP's mean charges of an element differed by 0.01 e in the median, and by about 0.3 e at most, in perchlorates, where our DFT code's match a calculation with all the electrons."}, "notes": ["Sites are numbered by element in the order of the structure's list, and are given only where an element's atoms differ by 0.05 e or more.", "A Bader charge is not an oxidation state: in a salt it's usually smaller, and in an alloy it also counts how the atoms share the space.", "Our own script averages the atoms' charges, and gives any maximum of the density on a bond between two like atoms of a non-metal or metalloid to those atoms.", "Electrons between the atoms, as in an electride, count as an atom's unless the density has a maximum there.", "The remaining notes are on the crystal's structure and ground state.", "r²SCAN+U can choose the wrong magnetic order, or give one to a crystal that really has none."], "caution": "The crystal's structure or ground state is in some doubt; see the notes after the results.", "values": {"mean_charges_e": {"Cu": 1.19, "Rh": 1.46, "O": -0.93}, "charges_of_unlike_sites_e": {"Rh1": 1.25, "Rh2": 1.57, "O1": -0.99, "O2": -0.9}, "mean_basin_volumes_Å3": {"Cu": 10.3, "Rh": 12.3, "O": 10.3}}, "structure": {"cell": {"a": 7.229, "b": 9.929, "c": 3.031}, "sites": [["Cu", "2a", 0, 0, 0], ["Rh", "2b", 0.5, 0, 0], ["Rh", "4f", 0.25, 0.25, 0.5], ["O", "4j", 0, 0.1409, 0.5], ["O", "8p", 0.1823, 0.3633, 0]], "relaxed_in": "r²SCAN+U (U = 3 eV on Cu)", "starting_structure": "a calculated one from the Open Quantum Materials Database"}, "ground_state": {"method": "r²SCAN+U", "program": "our DFT code", "energy_above_hull_meV_per_atom": 71, "magnetic_order": "antiferromagnetic", "kind_of_order_is_decided_in_this_method": false}, "notes_on_the_results": {"notes": ["The remaining notes are on the crystal's structure and ground state.", "The magnetic order is undecided, since the lowest states are too close to rank with confidence.", "The crystal comes out as a metal with its U, which suits insulators: a U favours moments, and an order of charges or orbitals that would open a gap can be missed."]}, "run_times": {"this_property": ["Our DFT code, r²SCAN+U single point with Bader charges (20 atoms, 384 k-points, spin-polarised): 37 s on 16 vCPUs (AMD EPYC)."]}}